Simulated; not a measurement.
{"formula": "InGeAsS", "space_group": "P3m1", "property": "band gap under pressure", "method": {"name": "r²SCAN+rVV10, from cells of slightly less and more volume with the shape and atoms relaxed, at 0 K", "program": "dft", "known_error": "In our tests of r²SCAN on nine mostly stiff crystals without moments, the gap's dE/d ln V was on average 1.0 eV from the measured one and its dE/dP 7 meV per GPa, though a soft crystal's error per GPa can be many times that."}, "notes": ["Its molecules, chains or layers are only weakly bound to one another, so the modulus, and any slope per GPa, is rough."], "caution": "The crystal's structure or ground state is in some doubt; see the notes after the results.", "structure": {"cell": {"a": 3.823, "c": 7.975}, "sites": [["In", "1a", 0, 0, 0], ["Ge", "1a", 0, 0, 0.329], ["As", "1b", "1/3", "2/3", 0.468], ["S", "1c", "2/3", "1/3", 0.8502]], "relaxed_in": "r²SCAN+rVV10", "starting_structure": "a calculated one from the Alexandria database"}, "values": {"gap_slope_with_pressure_meV_per_GPa": -98.9, "gap_slope_with_log_volume_eV": 2.51, "least_direct_gap_slope_with_log_volume_eV": 1.95, "hydrostatic_bulk_modulus_GPa": 25.4}, "ground_state": {"method": "r²SCAN+rVV10", "program": "dft", "energy_above_hull_meV_per_atom": 56, "band_gap_eV": 0.83, "magnetic_order": "none"}, "notes_on_the_results": {"notes": ["With 2% less and more volume (steps of 0.02 in ln V), and the shape and atoms relaxed, the pressure changes by +0.56 and −0.45 GPa, which is a bulk modulus of 25.4 GPa. Each 1% of volume changes a by 0.09% and c by 0.81%.", "The r²SCAN+rVV10 gap changes by −51 meV when squeezed and by +49 meV when stretched, so dE/d ln V is 2.51 eV and dE/dP is −98.9 meV per GPa.", "The least direct gap changes by −39 meV when squeezed and by +39 meV when stretched, so its dE/d ln V is 1.95 eV and its dE/dP is −76.6 meV per GPa.", "The remaining notes are on the crystal's structure and ground state.", "At its size, the gap in r²SCAN+rVV10 is typically 20 to 40% too narrow, by our tests, and can be under half the real one."]}, "run_times": {"this_property": ["r²SCAN+rVV10 relaxation in a fixed cell, 5 runs (4 atoms, 450 k-points): from 11 s (1 step) to 22 s (5 steps) on 4 vCPUs, summing to 78 s.", "r²SCAN+rVV10 single point with band energies, 3 runs (4 atoms, 243 k-points, bands at 53 k-points): 10 to 11 s each on 4 vCPUs (AMD EPYC), summing to 31 s.", "Together these used 7.3 vCPU-minutes."]}}